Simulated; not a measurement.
{"formula": "Ba3In2P4", "space_group": "C2/c", "property": "spin–orbit splittings at the band edges", "method": {"name": "r²SCAN with spin–orbit coupling", "program": "dft", "known_error": "In our tests on 11 semiconductors with no atom heavier than tellurium, r²SCAN's split-off energies were typically 5% under the measured ones (in Carrier and Wei, arXiv:cond-mat/0403409), while its gaps are usually too narrow, and its spin splittings have had only one test against measurement (Sakano et al., arXiv:1205.3005)."}, "notes": ["The bands, and so the gap, were made self-consistent with spin–orbit coupling, with no atom moved.", "The crystal has an inversion, which with time reversal keeps every level twofold, so no band's spins are split.", "Coordinates of k are in the reciprocal axes of the conventional cell.", "The remaining notes are on the crystal's structure and ground state.", "The gap in r²SCAN+rVV10 is typically 20 to 30% too narrow, by our tests."], "caution": "The crystal's structure or ground state is in some doubt; see the notes after the results.", "values": {"r²SCAN_gap_without_the_coupling_eV": 1.51, "r²SCAN_gap_with_the_coupling_eV": 1.51, "valence_top_at": "Γ", "conduction_bottom_at": "near k = (0.25, 0, 0.04)", "valence_spin_splitting_meV": 0, "valence_spin_splitting_coefficient_α_eV_Å": 0, "conduction_spin_splitting_meV": 0, "conduction_spin_splitting_coefficient_α_eV_Å": 0}, "structure": {"cell": {"a": 14.012, "b": 10.871, "c": 7.07, "beta": 90.14}, "sites": [["Ba", "4e", 0, 0.0989, 0.25], ["Ba", "8f", 0.1225, 0.3705, 0.5438], ["In", "8f", 0.2037, 0.1224, 0.9158], ["P", "8f", 0.1162, 0.3253, 0.027], ["P", "8f", 0.1581, 0.0854, 0.568]], "relaxed_in": "r²SCAN+rVV10", "starting_structure": "a calculated one from the Materials Project"}, "ground_state": {"method": "r²SCAN+rVV10", "program": "dft", "energy_above_hull_meV_per_atom": 0, "magnetic_order": "none"}, "notes_on_the_results": {"notes": ["Without the coupling, the valence edge at Γ has three levels within 290 meV. With it, the second pair of levels there lies 255 meV lower than the first, and the third 330 meV lower. The closest fit to one threefold level has a split-off energy of 100 meV. That doesn't count as a value, since unrelated levels can fit an energy so far under their spread by chance.", "Without the coupling, the conduction edge isn't a threefold level that lies clear of the other bands, so it gets no split-off energy.", "The remaining notes are on the crystal's structure and ground state.", "Learned potentials relaxed some other structures of this formula and put them higher, and DFT didn't calculate them, so one may still be lower."]}, "run_times": {"this_property": ["r²SCAN single point (18 atoms, 24 k-points): 9 s on 4 vCPUs (AMD EPYC).", "r²SCAN single point (18 atoms, 90 k-points): 9 s on 16 vCPUs (AMD EPYC).", "r²SCAN single point with band energies, 3 runs (18 atoms, 24 k-points): from 9 s (bands at 15 k-points) to 17 s (bands at 58 k-points) on 16 vCPUs (AMD EPYC), summing to 36 s.", "r²SCAN+SOC single point with band energies (18 atoms, 24 k-points, with a search for the band edges over many further k-points): 22 s on 16 vCPUs (AMD EPYC).", "Together these used 18 vCPU-minutes."]}}